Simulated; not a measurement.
{"formula": "SiP2", "space_group": "Pbam", "property": "dielectric response", "method": {"name": "r²SCAN perturbation theory for the field, and r²SCAN+rVV10 finite displacements for the vibrations, at 0 K", "program": "dft", "known_error": "In our tests against measurements, in r²SCAN, electronic permittivities of main-group and closed-shell compounds were typically 4% too high (65 crystals), and static ones under 20 were 4% off (85, mostly measured at room temperature)."}, "notes": ["In our tests on crystals that have gaps under 1.5 eV and no Pb or Bi, the electronic permittivity was up to 40% off.", "The indices and the reflectance, at normal incidence, hold well below the gap and above the vibrations, and the polarisability is by Clausius and Mossotti's relation. A single permittivity is a mean over directions, and the single index and the reflectance follow from the mean electronic permittivity. The principal indices are listed lowest first, and the birefringence is their spread.", "Tensors have x along a and y in the plane of a and b, and a Born tensor is that of the atom at its site's listed position, with a row for each direction of the field. An element's sites are numbered in the structure's order.", "The listed frequencies are harmonic, at Γ and transverse, with each degenerate set given once. Stability away from Γ wasn't calculated.", "The remaining notes are on the crystal's structure and ground state.", "The gap in r²SCAN+rVV10 is typically 20 to 30% too narrow, by our tests."], "caution": "Some of these results are doubtful; see the notes after them.", "values": {"static_permittivity": 9.27, "electronic_permittivity": 8.62, "ionic_permittivity": 0.64, "refractive_index": 2.94, "principal_refractive_indices": [2.669, 2.931, 3.187], "birefringence": 0.517, "reflectance_below_the_gap": 0.242, "electronic_polarisability_Å3_per_formula_unit": 10.6, "static_permittivity_tensor": [[9.51, 0, 0], [0, 7.38, 0], [0, 0, 10.9]], "electronic_permittivity_tensor": [[8.59, 0, 0], [0, 7.13, 0], [0, 0, 10.2]], "born_charges_e": [{"site": "Si1", "mean": 1.44, "tensor": [[1.86, 0.77, 0], [0.26, 0.5, 0], [0, 0, 1.95]]}, {"site": "Si2", "mean": 1.53, "tensor": [[1.72, -1.22, 0], [-0.61, 1.08, 0], [0, 0, 1.8]]}, {"site": "P1", "mean": -1.16, "tensor": [[-1.2, -0.78, 0], [-0.32, -0.57, 0], [0, 0, -1.7]]}, {"site": "P2", "mean": -0.2, "tensor": [[-0.64, 0.26, 0], [-0.06, 0.05, 0], [0, 0, 0.01]]}, {"site": "P3", "mean": -1.26, "tensor": [[-1.62, 0.17, 0], [0.22, -0.39, 0], [0, 0, -1.77]]}, {"site": "P4", "mean": -0.36, "tensor": [[-0.13, -0.11, 0], [0.03, -0.67, 0], [0, 0, -0.29]]}], "infrared_active_frequencies_cm-1": [76, 97, 124, 130, 152, 179, 210, 220, 224, 231, 298, 307, 337, 362, 397, 434, 437, 452, 463, 465, 479, 490, 496, 497, 509, 519, 540], "permittivity_that_each_adds": [0.0, 0.01, 0.0, 0.0, 0.0, 0.0, 0.0, 0.06, 0.0, 0.01, 0.0, 0.0, 0.0, 0.0, 0.0, 0.02, 0.02, 0.0, 0.01, 0.03, 0.04, 0.22, 0.1, 0.02, 0.01, 0.07, 0.0], "other_optical_frequencies_cm-1": [22, 32, 57, 84, 97, 99, 102, 114, 134, 149, 153, 153, 160, 163, 179, 210, 220, 231, 233, 301, 312, 332, 364, 397, 397, 397, 435, 440, 453, 462, 465, 468, 469, 478, 485, 485, 490, 495, 500, 508, 522, 540], "highest_polar_longitudinal_frequency_cm-1": 540}, "measured": ["Measured on SiP2 (Pa-3): highest zone-centre phonon 485 cm⁻¹ (Raman scattering).", "Measured on SiP2 (orthorhombic layered, Pnma): static permittivity 8.1 (film, along c, Hall carrier density versus top gate voltage)."], "structure": {"cell": {"a": 9.917, "b": 14.535, "c": 3.439}, "sites": [["Si", "4g", 0.093, 0.1505, 0], ["Si", "4h", 0.1895, 0.7661, 0.5], ["P", "4g", 0.1709, 0.2959, 0], ["P", "4g", 0.2277, 0.5529, 0], ["P", "4h", 0.0422, 0.8849, 0.5], ["P", "4h", 0.1109, 0.6145, 0.5]], "relaxed_in": "r²SCAN+rVV10", "starting_structure": "a calculated one from the Materials Project"}, "ground_state": {"method": "r²SCAN+rVV10", "program": "dft", "energy_above_hull_meV_per_atom": 23, "magnetic_order": "none"}, "notes_on_the_results": {"notes": ["Light that passes straight through the layers has indices of 2.931 and 3.187, which differ by 0.256. The least direct gap is only 1.40 eV in r²SCAN, whose gaps are usually too narrow, so the electronic permittivity and the figures that follow from it may be too large. In our tests r²SCAN's ε∞ was 7% above measurement in GaAs, but 29% in Cu₂O, whose band edge has d states.", "For a field straight across the layers the static permittivity is 7.38. Of the 0.64 that the ions add to the mean permittivity, 0.22 comes from the vibration at 490 cm⁻¹ (kinetic energy 55% Si and 45% P), 0.10 from that at 496 cm⁻¹ (59% Si and 41% P) and 0.07 from that at 519 cm⁻¹ (67% Si and 33% P). The polar vibrations' mean frequency, weighted by what each adds and taken over inverse squares, is 408 cm⁻¹. That leaves out those under 220 cm⁻¹, which together add only 0.02.", "The lowest optical vibration's kinetic energy is 68% P and 32% Si, and the highest one's 63% Si and 37% P.", "The lowest vibration at Γ, at 22 cm⁻¹, is too near zero to tell whether the crystal would distort.", "The structure's symmetry forbids piezoelectricity.", "The remaining notes are on the crystal's structure and ground state.", "The crystal lies 23 meV per atom above another structure of this formula, a measured one (COD 8104412) in space group Pa-3, whose strongest bonds, judged by their lengths, form a three-dimensional network."]}, "run_times": {"this_property": ["r²SCAN+rVV10 finite-difference Γ-point phonons with their ground state (24 atoms, 60 k-points): 2.7 min on 16 vCPUs (AMD EPYC).", "r²SCAN DFPT permittivity and Born charges with their ground state (24 atoms, 60 k-points, further k-points of its own for the field's response): 94 s on 16 vCPUs (AMD EPYC).", "Together these used 68 vCPU-minutes."]}}